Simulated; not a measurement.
{"formula": "Gd3Ga5O12", "space_group": "Ia-3d", "property": "a calculation that gave no result", "of": "relaxed structure and ground state", "method": {"name": "r²SCAN", "program": "ABINIT 10.8.3", "in_general": "The crystal is relaxed with density functional theory in ABINIT, a plane-wave PAW code, using r²SCAN, a meta-GGA functional, with spin. DFT starts from a learned potential's guess (PET-MAD or PET-OMat) where that lies near the starting structure, and from the starting structure too where the guess goes far. A few collinear magnetic orders are tried wherever a moment survives, and the relaxation keeps the starting symmetry unless such an order lowers it. All this is at 0 K, for perfectly ordered crystals, without zero-point energy, spin–orbit coupling, a Hubbard U or long-range dispersion forces. ABINIT's PAW files are the JTH set, which was made with PBE."}, "notes": ["Its times may leave out other runs that it had begun."], "structure": {"relaxed_in": null, "starting_structure": "a measured one from the Crystallography Open Database", "before_relaxation": {"space_group": "Ia-3d", "cell": {"a": 12.383}, "sites": [["Gd", "24c", 0.125, 0, 0.25], ["Ga", "16a", 0, 0, 0], ["Ga", "24d", 0.375, 0, 0.25], ["O", "96h", 0.0289, 0.0542, 0.6494]]}}, "notes_on_the_results": {"notes": ["Our own script stopped ABINIT's run of band energies, because its log had been silent for 30 minutes. But ABINIT logs only the first k-point of such a run, so it was probably still working. That is listed as an error, though the stop was ours."]}, "run_times": {"this_calculation": ["The learned potential PET-OMat, first guess at the structure, which DFT may not use (80 atoms): 6 s on 4 vCPUs (AMD EPYC).", "ABINIT, r²SCAN single point, 6 runs (80 atoms, spin-polarised): from 26 min to 4.3 h (both of those: 2×2×2 k-mesh, light settings) on 32 vCPUs, summing to 11 h.", "ABINIT, r²SCAN single point (80 atoms, 2×2×2 k-mesh, spin-polarised, light settings): 5.4 h on 16 vCPUs (AMD EPYC).", "The learned potential PET-OMat, finite-difference Hessian to precondition DFT's relaxation (80 atoms): 10 s on 4 vCPUs (Intel Xeon).", "ABINIT, r²SCAN relaxation (80 atoms, 2×2×2 k-mesh, spin-polarised, 3 steps): 3.4 h on 16 vCPUs (AMD EPYC).", "ABINIT, r²SCAN single point with band energies, unfinished (80 atoms, 3×3×3 k-mesh, spin-polarised): 3.4 h on 32 vCPUs (AMD EPYC).", "Together these used 592 vCPU-hours."]}}